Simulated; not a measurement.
{"formula": "ZnCrN2", "space_group": "Pna2_1", "property": "magnetic moments under pressure", "method": {"name": "r²SCAN, from cells of slightly less and more volume with the shape and atoms relaxed, at 0 K", "program": "dft", "known_error": "In our tests of r²SCAN on three strongly magnetic metals, the net moment's fall with pressure was within 12% of the measured one in two of them, but three times too small in YFe₂, and in 29 crystals whose d ln m/d ln V was 1 or more, another meta-GGA found no magnetic order in half, and typically differed by a factor of two in the rest."}, "notes": ["The remaining notes are on the crystal's structure and ground state.", "r²SCAN can give a metal moments that are too large, or that the real one lacks, and can choose the wrong order."], "caution": "The crystal's structure or ground state is in some doubt; see the notes after the results.", "values": {"log_moment_slope_with_log_volume": 0.49, "hydrostatic_bulk_modulus_GPa": 182}, "structure": {"cell": {"a": 5.511, "b": 6.328, "c": 5.162}, "sites": [["Zn", "4a", 0.0891, 0.122, 0], ["Cr", "4a", 0.076, 0.6268, 0.0025], ["N", "4a", 0.0667, 0.612, 0.641], ["N", "4a", 0.1007, 0.1394, 0.6058]], "relaxed_in": "r²SCAN", "starting_structure": "a calculated one from the Materials Project"}, "ground_state": {"method": "r²SCAN", "program": "dft", "energy_above_hull_meV_per_atom": 57, "magnetic_order": "ferromagnetic"}, "notes_on_the_results": {"notes": ["With 2% less and more volume (steps of 0.02 in ln V), and the shape and atoms relaxed, in the same magnetic order, the pressure changes by +3.80 and −3.48 GPa, which is a bulk modulus of 182 GPa. Each 1% of volume changes a by 0.31%, b by 0.37% and c by 0.32%.", "The integral of the spin density's size, which is 0.61 μB per atom, changes by −0.96% when squeezed and by +0.99% when stretched, so d ln m/d ln V is 0.49. The net moment doesn't change.", "The remaining notes are on the crystal's structure and ground state.", "The ground state's bands, in r²SCAN, touch or overlap only slightly, and that functional can close a real gap."]}, "run_times": {"this_property": ["r²SCAN relaxation in a fixed cell, 6 runs (16 atoms, 490 k-points, spin-polarised): from 38 s (2 steps) to 71 s (5 steps) on 16 vCPUs (AMD EPYC), summing to 5.6 min."]}}